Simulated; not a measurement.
{"step": "Al(N(CH3)2)(acac)* → Al(N(CH3)2)* + acac*", "abbreviations": {"acac": "acetylacetonate, C5H7O2"}, "face": "Ni₂Al₃(10-11)", "about": "Part of a network of reactions for the thermal atomic layer deposition of Ni2Al3 on itself. The slab was cut from the crystal at rev-vdW-DF2's lattice (a = 4.023, c = 4.895 Å), and is 8.5 Å thick, with its lowest 56% of atoms held and Al outermost. In rev-vdW-DF2 it had the lowest surface energy of 27 endings of 9 low-index faces that aren't polar, each in its smallest cell, at chemical potentials midway between those of the film's equilibria with its two neighbouring solids. In rev-vdW-DF2's tests of this slab with Cl, CO and an adatom, a finer k-mesh than the energies' moved an energy of adsorption by up to 0.01 eV (0.9%), a wider cell (where the site was the same) by 0.01 eV (0.9%), and more held layers by 0.04 eV (2.9%), where the percentages are of those energies' mean size.", "method": "Plane-wave PAW DFT in our DFT code. rev-vdW-DF2 made the structures and vibrations, from starts that learned potentials proposed, and r²SCAN+rVV10, optB88-vdW and RPBE are single points on those structures. optB88-vdW is close kin to rev-vdW-DF2, so their agreement shows little, and RPBE has no dispersion, so it binds large fragments too weakly. A star marks what is adsorbed. Each fragment is alone in its cell on a clean face, where a film that grows is crowded and rough. Energies are electronic, with no zero-point energy unless they say so. The slab is Al96Ni48, with its lowest 80 atoms held, in a cell of 1.93 nm² by 27.5 Å, with a dipole correction. Its k-mesh is 2×2 shifted for structures and 3×3 for energies, which are extrapolated from a Gaussian smearing of 0.2 eV. Each energy had a search for lower electronic states. rev-vdW-DF2's also tested for a magnet, and the other methods have spin only where it found one. Wavenumbers are with the slab held still, so by the reduced mass the stretch of a bond to one of its atoms is too low, by up to about half where that atom is much the lighter. Reactants and products are each at their lowest found, and apart, from runs that aren't among those timed here. Atoms count as bonded within 1.22 times the sum of their covalent radii plus 0.1 Å, and hollows of different stacking aren't told apart.", "search": "The learned potential PET-MAD began 32 scans, and refined the lowest, which it also tried at 24 other places. Another learned potential climbed from 32 copies of the lowest tops. DFT tried 3 of the lowest paths, and a lower one may exist. Moves between sites and conformers are taken to be faster than the step. One calculator jumped between all these structures, which is the likely cause of any warning on its trajectory's energy.", "known_errors": ["Against 15 barriers of small molecules on Ru, Rh, Ir and NiAl, derived from measurements (three are those of functionals that match molecular beams, one of them RPBE), the mean absolute error was 0.41 eV (46% of the mean size) in rev-vdW-DF2, 0.50 (55%) in r²SCAN+rVV10, 0.35 (39%) in optB88-vdW and 0.16 (18%) in RPBE. On average rev-vdW-DF2 put the 7 from the gas 0.56 eV (77%) too low, the 5 splittings on the surface 0.29 eV (31%) too low and the 3 recombinations 0.28 eV (22%) too high. In rev-vdW-DF2, 29 differences between them of over 0.2 eV (0.87 on average) were 58% off, and 86% had the right sign. So rev-vdW-DF2 missed our pass mark (0.2 eV and 25%, with differences under 50% off and 85% right in sign). RPBE met it. Trends between faces are barely tested. No measured case had a halogen, a precursor or a large ligand, or was on Mo or a silicide.", "In all 26 whole reactions that were checked against tabulated enthalpies (of metal halides, carbonyls and RuO₄), all four methods put the way from the gaseous precursor to the film too far uphill, by a mean 1.6 to 1.9 eV a molecule (47% to 57% of the mean size). Their spread doesn't show this error, and how it's shared among the steps is unknown.", "A random 162 steps were searched again on PET-MAD alone, about three times as hard and from another seed. In rev-vdW-DF2 its top was over 0.1 eV lower (about 14% of a typical barrier) in 24, and that much higher in 11. Only 10 of the lower ones were converged saddles that lead to the products, and those were at most 0.5 eV lower.", "As a test of the program alone, VASP made r²SCAN+rVV10 single points on the same structures for 1099 steps of smaller fragments without spin. Its barriers differed from our DFT code's by a mean 0.004 eV (0.6% of their mean size), and by at most 0.03."], "outcome": "The top is a saddle that was converged on DFT's forces, with a negative curvature along its mode. DFT relaxations from its two sides gave the structures before and after it. Those could stop at 0.05 eV/Å, so either may be a shelf and no true minimum.", "top_above_the_reactants_eV": {"rev-vdW-DF2": 1.21, "r²SCAN+rVV10": 1.57, "optB88-vdW": 1.15, "RPBE": 1.21, "range": "0.42 eV, 33% of their mean size (0.42 eV without RPBE)"}, "reaction_energy_eV": {"rev-vdW-DF2": 0.27, "r²SCAN+rVV10": 0.32, "optB88-vdW": 0.22, "RPBE": 0.26, "range": "0.10 eV, 37% of their mean size (0.10 eV without RPBE)", "signs": "agree"}, "rates": {"about": "By transition-state theory, at kT/h over the highest in free energy of the top and the two sides, with no tunnelling, diffusion or count of equivalent paths. Where two fragments meet, a constant is per site, and is to be multiplied by both coverages. The adsorbate's atoms vibrate harmonically on a rigid slab, with imaginary modes and those under 50 cm⁻¹ raised to that, which understates the entropy of what is loosely bound.", "°C": [200, 300, 400], "forward": {"rev-vdW-DF2_zero_point_change_to_the_top_eV": -0.07, "rev-vdW-DF2_prefactor_over_the_top_at_300_°C_per_s": "2.7e+13", "log10_rate_constant_per_s": {"rev-vdW-DF2": [1.2, 3.4, 4.9], "r²SCAN+rVV10": [-2.6, 0.3, 2.3], "optB88-vdW": [1.8, 3.9, 5.4], "RPBE": [1.2, 3.4, 5.0], "range": [4.4, 3.6, 3.1], "range_without_RPBE": [4.4, 3.6, 3.1]}}, "backward": {"rev-vdW-DF2_zero_point_change_to_the_top_eV": -0.03, "rev-vdW-DF2_prefactor_over_the_top_at_300_°C_per_s": "6.6e+12", "log10_rate_constant_per_s": {"rev-vdW-DF2": [3.0, 4.7, 6.0], "r²SCAN+rVV10": [-0.2, 2.1, 3.7], "optB88-vdW": [3.2, 4.9, 6.1], "RPBE": [3.0, 4.8, 6.0], "range": [3.4, 2.8, 2.4], "range_without_RPBE": [3.4, 2.8, 2.4]}}}, "in_rev-vdW-DF2": {"apart": {"Al(N(CH3)2)(acac)*": "Al to 4 Al and 1 Ni; C to 1 Al; O to 1 Al (×2); N to 1 Al", "Al(N(CH3)2)*": "Al to 4 Al; N to 1 Al", "acac*": "O to 1 Al; C to 1 Al (×2); O to 2 Al"}, "along_the_path": {"before": {"eV_against_the_top_on_the_structures_mesh": -0.94, "parting_Al1–O7_Å": 1.92, "bonded": "Al to 4 Al; O to 1 Al (×2); C to 1 Al; N to 1 Al"}, "top": {"eV_against_the_top_on_the_structures_mesh": 0.0, "parting_Al1–O7_Å": 3.62, "bonded": "Al to 2 Al; O to 1 Al (×2); C to 1 Al (×2); N to 1 Al"}, "after": {"eV_against_the_top_on_the_structures_mesh": -0.6, "parting_Al1–O7_Å": 5.53, "bonded": "Al to 3 Al; O to 1 Al (×2); C to 1 Al (×2); N to 1 Al"}}, "at_the_top": {"bonds_to_the_slab_Å": {"Al1–Al(s)": [2.64, 2.95], "O7–Al(s)": [1.82], "C8–Al(s)": [2.35], "C10–Al(s)": [2.08], "O15–Al(s)": [1.8], "N20–Al(s)": [1.99]}, "own_bonds_Å": {"C2–C6": 1.5, "C6–O7": 1.32, "C6–C8": 1.4, "C8–C10": 1.52, "C10–C11": 1.53, "C10–O15": 1.43, "Al1–N20": 2.03, "C16–N20": 1.49, "N20–C21": 1.48}, "bader_charge_e": -2.73, "bader_charges_e": {"Al1": 0.57, "C2": 0.01, "C6": 0.63, "O7": -1.35, "C8": -0.34, "C10": -0.04, "C11": 0.03, "O15": -1.31, "C16": 0.25, "N20": -1.52, "C21": 0.29}, "work_function_eV": {"clean": 3.88, "with_it": 3.65}, "largest_move_of_a_slab_atom_Å": 0.46, "wavenumbers_cm-1": "56i 71 86 91 106 124 145 164 175 181 187 202 223 235 243 259 271 281 286 320 343 370 428 448 477 488 547 596 680 792 864 881 884 943 988 1004 1013 1022 1050 1067 1087 1098 1131 1191 1199 1334 1341 1357 1377 1406 1408 1412 1417 1418 1429 1432 1448 1457 1474 2858 2879 2889 2916 2921 2930 2933 2963 2970 2989 2999 3024 3039", "structure_Å": "Al1 0.00 0.00 2.37; C2 5.36 -1.17 3.28; H3 5.40 -2.13 2.76; H4 6.37 -0.87 3.59; H5 4.74 -1.31 4.18; C6 4.70 -0.13 2.43; O7 3.55 -0.51 1.90; C8 5.29 1.13 2.22; H9 6.24 1.24 2.75; C10 4.62 2.46 1.93; C11 4.85 3.40 3.11; H12 5.93 3.55 3.30; H13 4.40 4.38 2.90; H14 4.39 3.00 4.03; O15 3.20 2.33 1.74; C16 0.37 2.81 3.05; H17 0.26 2.55 4.12; H18 1.42 2.67 2.76; H19 0.10 3.87 2.93; N20 -0.53 1.96 2.23; C21 -1.90 2.11 2.76; H22 -1.93 1.84 3.83; H23 -2.61 1.44 2.24; H24 -2.26 3.15 2.65; Al(s) 0.54 -0.57 -0.15; Al(s) -0.23 2.06 0.27; Al(s) 3.16 -0.22 0.15; Al(s) 6.00 0.35 0.12; Al(s) 5.31 3.16 0.10; Al(s) 2.57 2.44 0.06"}}, "notes": ["Whatever has over nine atoms other than H is in a wider cell than the rest. Each energy is taken against its own cell's clean slab."], "run_times": ["a search for a fragment's poses with the learned potential PET-MAD (168 atoms): 1,666 s on 16 vCPUs (AMD EPYC).", "a search for a step's saddles with the learned potential PET-MAD (168 atoms): 3,139 s on 16 vCPUs (AMD EPYC).", "rev-vdW-DF2 search for a saddle and its ends in our DFT code, with the learned potential PET-MAD choosing the steps, 2 runs (168 atoms): 1,874 to 3,331 s each on 16 vCPUs (AMD EPYC, Intel Xeon).", "rev-vdW-DF2 relaxation of a slab in our DFT code (144 atoms): 128 s on 16 vCPUs (Intel Xeon).", "rev-vdW-DF2 single point on a slab in our DFT code, with a search for lower electronic states, 2 runs (144 atoms): 99 to 707 s each on 16 vCPUs (AMD EPYC, Intel Xeon).", "r²SCAN+rVV10 single point on a slab in our DFT code, with a search for lower electronic states, 2 runs (144 to 168 atoms): 316 to 380 s each on 16 vCPUs (AMD EPYC, Intel Xeon).", "optB88-vdW single point on a slab in our DFT code, with a search for lower electronic states, 2 runs (144 to 168 atoms): 102 to 126 s each on 16 vCPUs (AMD EPYC).", "RPBE single point on a slab in our DFT code, with a search for lower electronic states, 2 runs (144 to 168 atoms): 76 to 121 s each on 16 vCPUs (AMD EPYC).", "searches for saddles and their ends with a learned potential, and not DFT (168 atoms): 37 s on one shared H100.", "a run of our DFT code that needed more memory (168 atoms): 939 s on 16 vCPUs (Intel Xeon).", "rev-vdW-DF2 single point on a slab in our DFT code, with a search for lower electronic states (168 atoms): 432 s on 32 vCPUs (AMD EPYC).", "rev-vdW-DF2 force constants of an adsorbate by finite differences in our DFT code, 4 runs (168 atoms): 1,587 to 7,082 s each on 16 vCPUs (AMD EPYC, Intel Xeon)."]}